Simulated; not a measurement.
{"formula": "CaY5As6", "space_group": "C2/m", "property": "electric field gradients and quadrupole couplings", "method": {"name": "r²SCAN+rVV10", "program": "dft", "known_error": "In our tests on 74 crystals, 83 quadrupole couplings of various elements lay typically 10% from the measured ones, and within 25% four times in five, though small ones can be far off."}, "notes": ["The gradients are for atoms at rest. Vzz is the tensor's principal value of largest size. A coupling is the size of eQVzz/h, for the isotope's tabulated quadrupole moment Q (Stone, IAEA, INDC(NDS)-0833, 2021). A site's number counts its element's sites in the structure's order."], "caution": "Some of these results are doubtful; see the notes after them.", "structure": {"cell": {"a": 7.141, "b": 12.364, "c": 7.129, "beta": 109.49}, "sites": [["Ca", "2a", 0, 0, 0], ["Y", "2d", 0, 0.5, 0.5], ["Y", "4g", 0, 0.3329, 0], ["Y", "4h", 0, 0.1653, 0.5], ["As", "4i", 0.2544, 0, 0.7474], ["As", "8j", 0.2463, 0.3307, 0.7474]], "relaxed_in": "r²SCAN+rVV10", "starting_structure": "a calculated one from the Alexandria database"}, "values": {"sites": {"Ca": {"Vzz_1e21_V_per_m2": -0.03}, "Y1": {"Vzz_1e21_V_per_m2": -2.12, "asymmetry": 0.06}, "Y2": {"Vzz_1e21_V_per_m2": 0.1, "asymmetry": 0.86}, "Y3": {"Vzz_1e21_V_per_m2": 1.08, "asymmetry": 0.02}, "As1": {"Vzz_1e21_V_per_m2": -0.89, "asymmetry": 0.83, "Vzz_axis": "along its bonds to Ca and Y", "isotope": "75As", "quadrupole_coupling_size_MHz": 6.7, "highest_NQR_line_MHz": 3.72}, "As2": {"Vzz_1e21_V_per_m2": -0.73, "asymmetry": 0.5, "Vzz_axis": "along its bonds to Ca and Y", "isotope": "75As", "quadrupole_coupling_size_MHz": 5.47, "highest_NQR_line_MHz": 2.85}}}, "ground_state": {"method": "r²SCAN+rVV10", "program": "dft", "energy_above_hull_meV_per_atom": 33, "magnetic_order": "none"}, "notes_on_the_results": {"notes": ["At As1, a coarser mesh of k-points changes the gradient by 7%.", "At As2, a coarser mesh of k-points changes the gradient by 8%.", "By Löwdin's projections, As1's p orbital along the axis of Vzz holds 1.37 electrons, and the two across it 1.35 each on average; As2's p orbital along the axis of Vzz holds 1.36 electrons, and the two across it 1.35 each on average. These counts move charge from anions to cations, so they compare only between sites with like neighbours, and to about 0.03 electron. In our tests an imbalance of under 0.2 electron followed the gradient poorly.", "At Ca, Y1, Y2 and Y3, a coarser mesh of k-points may change the gradient by up to a quarter, or by 0.04 × 10²¹ V/m² where it is small.", "At Ca the asymmetry comes out as 0.44, and 43Ca's coupling and highest NQR line as 0.031 and 0.006 MHz. Only Vzz is given as a value, and it shows only that the gradient is near zero, since in a metal so small a one may be mostly the k-mesh's noise.", "Where the asymmetry is near 1, Vzz's sign and axis say little."]}, "run_times": {"this_property": ["r²SCAN+rVV10 single point with electric field gradients, 2 runs (12 atoms): 14 s (288 k-points) and 26 s (9×9×9 k-mesh) on 16 vCPUs (AMD EPYC).", "r²SCAN+rVV10 single point (12 atoms, 288 k-points): 20 s on 16 vCPUs (AMD EPYC).", "Together these used 16 vCPU-minutes."]}}